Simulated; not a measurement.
{"formula": "Y5Fe2Cu", "space_group": "I4/mcm", "property": "plasma frequency and Fermi velocity", "method": {"name": "r²SCAN", "program": "The DFT code and BoltzTraP2 26.3.1", "known_error": "In our tests on 28 metals, its plasma frequencies missed the measured ones by 13% in the median and were mostly too high, most of all in the magnets Fe and FeSn, at 1.7 and 2.6 times the measured."}, "notes": ["BoltzTraP2 interpolated the bands from 905 irreducible k-points. The sums over the Fermi surface are at 300 K, without spin–orbit coupling. The plasma frequency is Drude's, unscreened. All electrons are taken to have one mean free path λ, which isn't calculated. Correlations that make electrons heavier are left out.", "These are the figures of the magnetic order that is given, and can change much with that order.", "The remaining notes are on the crystal's structure and ground state.", "r²SCAN puts the magnetic metals Cr, Fe and Co too low in energy beside many of their compounds, so one that has been made can seem unstable, most of all where that element is among its competing phases.", "r²SCAN can give a metal moments that are too large, or that the real one lacks, and can choose the wrong order."], "structure": {"cell": {"a": 7.249, "c": 14.9}, "sites": [["Y", "4c", 0, 0, 0], ["Y", "16l", 0.1764, 0.6764, 0.1451], ["Fe", "8h", 0.3906, 0.8906, 0], ["Cu", "4a", 0, 0, 0.25]], "relaxed_in": "r²SCAN", "starting_structure": "a guess, made by putting other elements into a known structure and scaling its cell"}, "values": {"plasma_frequency_eV": 1.74, "rms_fermi_velocity_1e5_m_per_s": 1.86, "resistivity_times_mean_free_path_1e-16_ohm_m2": 33.3, "lowest_plasma_frequency_eV": 1.55, "highest_plasma_frequency_eV": 1.83, "resistivity_times_mean_free_path_along_best_axis_1e-16_ohm_m2": 30.5, "resistivity_times_mean_free_path_along_worst_axis_1e-16_ohm_m2": 40.6, "spin_polarisation_of_current_percent": 32}, "ground_state": {"method": "r²SCAN", "program": "dft", "energy_above_hull_meV_per_atom": 104, "magnetic_order": "ferromagnetic"}, "notes_on_the_results": {"notes": ["The plasma frequency is 1.83 eV in the ab plane and 1.55 along c, with a root mean square of 1.74.", "The resistivity times λ is 30.5 × 10⁻¹⁶ Ω m² in the ab plane and 40.6 along c, with a harmonic mean of 33.3.", "The mean plasma frequency is 1.41 eV for the majority spin and 1.02 eV for the minority spin, which add in squares. In these sums the two spins have 0.37 and 0.45 states per eV and atom, with root-mean-square velocities of 2.24 and 1.47 × 10⁵ m/s. With one relaxation time, the current's spin polarisation is 32%, in favour of the majority spin."]}, "run_times": {"this_property": ["r²SCAN single point with band energies, 11 runs (16 atoms, 256 k-points, spin-polarised): from 20 s (bands at 27 k-points) to 4.4 min (bands at 320 k-points) on 16 vCPUs, summing to 16 min.", "BoltzTraP2, band interpolation and Boltzmann transport, 5 runs (16 atoms, 22 bands): from 4 s (27 irreducible k-points) to 14 s (905 irreducible k-points) on 4 vCPUs (AMD EPYC), summing to 32 s.", "Together these used 4.2 vCPU-hours."]}}